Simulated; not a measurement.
{"subject": "Diffusion of one C adatom on monolayer 1T-PtS₂", "series": ["Adatoms on monolayer 1T-PtS₂, in which the adatom changes", "C adatoms on free-standing monolayers, in which the monolayer changes"], "substrate": "The cell has Pt₁₆S₃₂ and one adatom, in 14.09 × 14.09 Å at 60°, and is 18.0 Å high. The sheet is free-standing, with no atom held, and its unstrained r²SCAN+rVV10 lattice constant is 3.523 Å. The clean slab was relaxed in each semilocal method, also from one random shake, which found nothing lower by over 0.02 eV.", "method": {"r²SCAN+rVV10": "Plane-wave PAW in the DFT code, with a cutoff of 570 eV (the middle of a smooth one), 2 × 2 k-points centred on Γ, Gaussian smearing of 0.01 eV extrapolated to zero, and a dipole correction. Spin is collinear, with a free moment. Each site and saddle is converged to 0.03 eV/Å on DFT's own forces, and each saddle's DFT curvature along its path is negative or nearly zero, unless a doubt says otherwise. Forces had an SCF tolerance of 1e-6 eV an atom, which is looser than the default. Each energy had the default, and the program's search for lower electronic states.", "rev-vdW-DF2": "Converged in the same way at its own lattice constant (+0.8%), with a cutoff of 420 eV. r²SCAN+rVV10's points didn't give its barriers, so it had a search of its own, from those paths.", "PBEsol": "Converged in the same way at its own lattice constant (+0.3%), with a cutoff of 420 eV. r²SCAN+rVV10's points didn't give its barriers, so it had a search of its own, from those paths.", "HSE06+D3(BJ)": "Single points on r²SCAN+rVV10's structures, at 420 eV, with the search for lower electronic states. D3 has its published weights, under which its coefficients can jump along a path, so the barriers are HSE06's without it. Only each route's highest saddle was repeated.", "search": "The learned potential PET-MAD-S v1.6.0 and then PET-OMat-S v1.0.0, corrected to this case's 44 r²SCAN+rVV10 points, proposed the structures. From 8 unlike places it found 4 sites and traced 8 paths between sites. Exchange with the surface's atoms isn't covered. Every energy here is DFT's, but which sites a saddle joins, and the stability of each point in other directions, rest on that corrected potential.", "left_out": "The energies have no zero-point or thermal part, and no spin–orbit coupling. The cell is neutral, and the surface has no defects but those named."}, "known_errors": ["Against 87 measured barriers on flat faces, mostly of metals, r²SCAN+rVV10's median error is 26% (0.08 eV), more often too high than too low, which misses our mark of 20%. Between cases that share an adatom or a substrate and differ by over 0.1 eV, it has the right order in 169 of 186 pairs, with a mean error of 47% of the mean difference. The measurements have errors too, and those of different laboratories sometimes differ severalfold. Only 9 of them aren't on metals (Ge(001), Si(001), TiO2(110), graphene), and there the median error is 31% (0.09 eV), or 26% in PBEsol.", "Against 26 measured adsorption energies of metal atoms, nearly all on metals, r²SCAN+rVV10's median error is 26% (0.53 eV; always guessing the measured median gives 15%), and it binds too strongly in 21. That misses our mark of 10%.", "A harder search from other starts, begun on another potential, was made for 10 random cases of this sort. It changed 1 of 8 barriers by over 0.03 eV (+0.03 eV), and 1 more had a value in only one of the searches. Rearranged structures are only met by chance, and it met one over 0.1 eV below the usual search's lowest in none of those cases. In one its lowest site was 0.4 eV (15%) higher.", "In 5 random cases on sheets, a wider cell changed barriers by a mean of 0.01 eV (2% of their mean size) and at most 0.02 eV, and adsorption energies by a mean of 0.03 eV (1% of their mean size) and at most 0.08 eV. In 1 case the larger cell gave no barrier."], "meanings": "An adsorption energy is from the clean slab and the free atom, and is negative where the atom binds. A barrier for hopping is the highest saddle on the lowest route that was found from the adatom's lowest site to a copy of it, less that site's energy. A structure counts as rearranged, and not as a site, if an atom of the slab has left its place, or if the adatom lies over 2 Å below where it would touch the slab from above (by covalent radii).", "doubts": ["Some of these results are doubtful; see the notes after them."], "energies_eV": {"barrier for hopping, in the easiest direction": {"r²SCAN+rVV10": 1.48, "PBEsol": 1.93, "HSE06": 1.619}, "adsorption energy": {"r²SCAN+rVV10": -3.559, "rev-vdW-DF2": -3.877, "PBEsol": -4.339, "HSE06+D3(BJ)": -3.559}, "adsorption energy in the rearranged structure": {"r²SCAN+rVV10": -4.83}}, "not_found": ["rev-vdW-DF2 has no barrier for hopping in the easiest direction, as it didn't converge on a saddle at the top of the path."], "agreement_between_methods": ["The barrier for hopping spans 0.450 eV among these 3 methods, or 27% of their mean size.", "The adsorption energy spans 0.780 eV among these 4 methods, or 20% of their mean size.", "They agree on the sign of each energy that more than one of them gives."], "routes_in_r²SCAN+rVV10": {"barrier for hopping, in the easiest direction": "Routes of this height span the whole plane. On the corrected potential one of them has 5 moves, of 0.6, 1.0, 0.6, 1.8 and 1.8 Å, and advances by (-1.8, 3.1) Å."}, "sites_and_saddles_in_r²SCAN+rVV10": {"lowest site": {"nearest_neighbours_A": "1 S at 1.62, 1 Pt at 1.97", "height_over_the_clean_slab's_outermost_atom_A": 0.24, "most_displaced_atom_of_the_slab": "S, by 0.79 Å", "adatom's_Bader_charge_e": -0.48, "adatom's_Hirshfeld_moment_muB": 0.0, "highest_filled_and_lowest_empty_level_at_the_sampled_k_points_from_the_vacuum_eV": {"r²SCAN+rVV10": [-5.99, -4.92], "HSE06+D3(BJ)": [-6.28, -4.61]}, "atoms_around_the_adatom_A": "C 0.00 0.00 0.00; S 0.85 1.36 0.22; Pt -1.39 -0.24 -1.38; Pt 2.20 -0.13 -1.33; S -1.45 -2.32 -0.26; S 0.44 -1.15 -2.63; S 2.17 -2.22 -0.17; S -3.17 0.83 -0.22; Pt 0.46 3.00 -1.39; S -1.26 1.83 -2.55; Pt 0.40 -3.22 -1.47; S 2.17 1.89 -2.63; S 4.03 0.91 -0.18"}, "saddle of the hop": {"energy_over_the_lowest_site_eV": 1.48, "place": "0.3 Å from a bond's middle", "nearest_neighbours_A": "1 S at 1.62", "height_over_the_clean_slab's_outermost_atom_A": 1.48, "most_displaced_atom_of_the_slab": "Pt, by 0.08 Å", "adatom's_Bader_charge_e": -0.24, "adatom's_Hirshfeld_moment_muB": 0.0, "highest_filled_and_lowest_empty_level_at_the_sampled_k_points_from_the_vacuum_eV": {"r²SCAN+rVV10": [-5.94, -5.27], "HSE06+D3(BJ)": [-6.11, -5.0]}, "adatom's_rough_share_of_the_motion_along_the_path": 0.74, "atoms_around_the_adatom_A": "C 0.00 0.00 0.00; S 0.00 -0.79 -1.41; Pt 0.00 1.32 -2.65; S -1.79 2.33 -1.44; S 1.79 2.33 -1.44; Pt 1.78 -1.78 -2.71; Pt -1.78 -1.78 -2.71; S 3.54 -0.77 -1.47; S -3.54 -0.77 -1.47"}, "other site 1": {"energy_over_the_lowest_site_eV": 0.226, "nearest_neighbours_A": "1 S at 1.67, 1 S at 1.69, 1 Pt at 2.02", "height_over_the_clean_slab's_outermost_atom_A": 0.42, "most_displaced_atom_of_the_slab": "S, by 0.92 Å, with its neighbours 1 C at 1.67, 1 Pt at 2.46, 1 Pt at 2.63 Å", "adatom's_Bader_charge_e": -0.58, "adatom's_Hirshfeld_moment_muB": 0.0, "highest_filled_and_lowest_empty_level_at_the_sampled_k_points_from_the_vacuum_eV": {"r²SCAN+rVV10": [-5.58, -5.23]}, "atoms_around_the_adatom_A": "C 0.00 0.00 0.00; S -1.58 0.52 0.19; S 1.53 0.71 -0.01; Pt -0.73 -0.79 -1.71; S -0.66 -2.81 -0.50; S -0.49 1.35 -2.78; Pt 1.30 2.46 -1.61; Pt 2.98 -0.60 -1.47; S 1.20 -1.58 -2.75; S -0.45 3.54 -0.41; Pt -2.19 2.40 -1.53; S 2.96 -2.71 -0.33"}, "rearranged structure": {"energy_over_the_lowest_site_eV": -1.271, "place": "beneath the surface", "nearest_neighbours_A": "1 S at 1.64, 2 Pt at 2.05", "height_over_the_clean_slab's_outermost_atom_A": -0.38, "most_displaced_atom_of_the_slab": "S, by 1.12 Å, with its neighbours 1 C at 1.64, 1 Pt at 2.52 Å", "adatom's_Bader_charge_e": -0.59, "adatom's_Hirshfeld_moment_muB": 0.0, "highest_filled_and_lowest_empty_level_at_the_sampled_k_points_from_the_vacuum_eV": {"r²SCAN+rVV10": [-6.15, -4.84]}, "atoms_around_the_adatom_A": "C 0.00 0.00 0.00; S -0.84 -0.49 1.32; Pt 1.44 -1.11 -0.94; Pt -0.25 1.80 -0.94; Pt -2.13 -1.23 -0.71; S 1.51 0.87 -2.26; S -2.08 0.76 -2.05; S -0.38 -2.18 -2.05; S 1.49 2.87 0.29; S 3.23 -0.15 0.29; S -2.00 2.83 0.36; S 1.45 -3.14 0.36; Pt 3.25 1.88 -0.96; S -3.93 -0.17 0.44; S -2.11 -3.31 0.44"}}, "in_the_other_searches": {"rev-vdW-DF2": {"lowest site": {"nearest_neighbours_A": "1 S at 1.63, 1 Pt at 1.99", "size_of_the_adatom's_moment_muB": 0.0}}, "PBEsol": {"lowest site": {"nearest_neighbours_A": "1 S at 1.63, 1 Pt at 1.98", "size_of_the_adatom's_moment_muB": 0.0}, "saddle of the easiest hop": {"place": "0.3 Å from the site above a chalcogen of the lower plane", "nearest_neighbours_A": "2 S at 1.75", "size_of_the_adatom's_moment_muB": 0.64}}}, "clean_surface": {"band_edges_on_a_Γ_centred_3x3_mesh_from_the_vacuum_eV": {"r²SCAN+rVV10": [-6.68, -4.6], "HSE06+D3(BJ)": [-7.04, -4.33]}, "the_same_at_the_k_points_of_the_adatom's_runs,_which_can_miss_the_edges": {"r²SCAN+rVV10": [-6.68, -4.6], "HSE06+D3(BJ)": [-7.08, -4.33]}}, "free_atom": {"moment_muB": {"r²SCAN+rVV10": 2.0, "rev-vdW-DF2": 2.0, "PBEsol": 2.0, "HSE06+D3(BJ)": 2.0}}, "notes_on_the_results": {"doubts": ["The search in PBEsol ended with a site or path that DFT hadn't converged and that might change a barrier.", "rev-vdW-DF2 converged on a lower minimum than the one given, which the search's last paths don't include, so it may have missed a lower site.", "The search met a structure in which the atom has gone beneath the surface, or displaced or reacted with its atoms, and which is 1.27 eV lower in r²SCAN+rVV10, 1.20 eV lower in rev-vdW-DF2 and 1.16 eV lower in PBEsol. So any barriers are those of a metastable adatom, and the barrier to that structure, which wasn't calculated, may be lower.", "In r²SCAN+rVV10, rev-vdW-DF2 and PBEsol a path between sites that is lower than the hop leads down into a rearranged structure, on the corrected potential. It wasn't counted as a hop, so the atom may well sink or react before it hops, and no rates are given.", "In PBEsol the spin differs between a site and its saddle. The barrier assumes that it changes freely, and a crossing of the two states elsewhere on the path could lie higher."]}, "run_times": ["r²SCAN+rVV10 scan of a sheet's lattice constant in the DFT code (3 atoms): 19 s on 8 vCPUs (AMD EPYC).", "r²SCAN+rVV10 relaxation of a clean slab (48 atoms): 124 s on 16 vCPUs (AMD EPYC).", "search for sites and paths on the learned potential PET-MAD-S v1.6.0 (49 atoms): 157 s on 8 vCPUs (Intel Xeon).", "r²SCAN+rVV10 single points that steer the search in the DFT code, 8 runs (49 atoms): 13 to 31 s each on one H100.", "search for sites and paths on the learned potential PET-OMat-S v1.0.0, corrected to the DFT points so far, 12 runs (49 atoms): 913 to 6,416 s each on 8 vCPUs (AMD EPYC, Intel Xeon).", "r²SCAN+rVV10 points that settle a minimum, and its search for lower states, in the DFT code, 3 runs (49 atoms): 50 to 72 s each on one H100.", "r²SCAN+rVV10 points that settle a saddle, and its search for lower states, in the DFT code (49 atoms): 82 s on one H100.", "r²SCAN+rVV10 single point of a clean slab, with the search for lower states, in the DFT code (48 atoms): 245 s on 16 vCPUs (AMD EPYC 9755).", "r²SCAN+rVV10 states of a free atom in the DFT code (1 atoms): 98 s on 8 vCPUs (Intel Xeon).", "r²SCAN+rVV10 single point of a clean slab, for its band edges, in the DFT code (48 atoms): 8 s on one H100.", "r²SCAN+rVV10 single points for the adatom's vibrations in the DFT code, 2 runs (49 atoms): 17 to 28 s each on one H100.", "rev-vdW-DF2 scan of a sheet's lattice constant in the DFT code (3 atoms): 51 s on 8 vCPUs (Intel Xeon).", "rev-vdW-DF2 relaxation of a clean slab, 2 runs (48 atoms): 15 to 245 s each on 16 vCPUs (Intel Xeon).", "rev-vdW-DF2 single point of a clean slab, with the search for lower states, in the DFT code (48 atoms): 75 s on 16 vCPUs (AMD EPYC 9755).", "rev-vdW-DF2 states of a free atom in the DFT code (1 atoms): 68 s on 8 vCPUs (AMD EPYC).", "rev-vdW-DF2 points that settle a minimum, and its search for lower states, in the DFT code, 4 runs (49 atoms): 37 to 51 s each on one H100.", "rev-vdW-DF2 points that settle a saddle, and its search for lower states, in the DFT code, 3 runs (49 atoms): 38 to 71 s each on one H100.", "rev-vdW-DF2 single points that steer the search in the DFT code, 10 runs (49 atoms): 12 to 18 s each on one H100.", "search for sites and paths on the learned potential PET-OMat-S v1.0.0, corrected to the DFT points so far, 6 runs (49 atoms): 3,706 to 15,013 s each on 16 vCPUs (AMD EPYC, Intel Xeon).", "PBEsol scan of a sheet's lattice constant in the DFT code (3 atoms): 34 s on 8 vCPUs (Intel Xeon).", "PBEsol relaxation of a clean slab, 2 runs (48 atoms): 13 to 53 s each on 16 vCPUs (AMD EPYC, Intel Xeon).", "PBEsol single point of a clean slab, with the search for lower states, in the DFT code (48 atoms): 61 s on 16 vCPUs (AMD EPYC 9755).", "PBEsol states of a free atom in the DFT code (1 atoms): 39 s on 8 vCPUs (AMD EPYC).", "PBEsol points that settle a minimum, and its search for lower states, in the DFT code, 5 runs (49 atoms): 32 to 44 s each on one H100.", "PBEsol points that settle a saddle, and its search for lower states, in the DFT code, 8 runs (49 atoms): 31 to 94 s each on one H100.", "PBEsol single points that steer the search in the DFT code, 10 runs (49 atoms): 11 to 20 s each on one H100.", "HSE06+D3(BJ) single point of a clean slab, with the search for lower states, in the DFT code (48 atoms): 33 s on one H100.", "HSE06+D3(BJ) states of a free atom in the DFT code (1 atoms): 35 s on 8 vCPUs (AMD EPYC 9755).", "HSE06+D3(BJ) single point of a clean slab, for its band edges, in the DFT code (48 atoms): 9 s on one H100.", "HSE06+D3(BJ) single points, with the search for lower states, in the DFT code (49 atoms): 72 s on one H100."]}